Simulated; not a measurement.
{"formula": "SrFeIrO6", "space_group": "P312", "property": "magnetic ground state among collinear orders", "method": {"name": "r²SCAN+U (U = 2.5 eV on Fe)", "program": "dft", "known_error": "On oxides and halides with a U in our tests, it told rightly whether a magnet has a net moment or is an antiferromagnet in 158 of 184, missed measured ordered moments by 0.3 μB on average, and gave an order to 10 of 11 that really have none. Its competing phases and elements may have used one too. Put on one zero, their energies agreed within 0.13 meV per atom in nine of ten, but about one magnetic run in fifty ended in another state."}, "notes": ["The moments are spins alone, and a site's is that within a sphere whose radius is about 0.4 of its atom's shortest bond. That holds only a third to three quarters of a 4d or 5d ion's spin.", "The values with spin–orbit coupling rest on a further run, with no atom moved and the spins started along c. All the others leave it out.", "With spin–orbit coupling a gap in r²SCAN+U is usually too narrow, so it needn't be nearer the real one than the gap without.", "The magnetic orders were compared without spin–orbit coupling, which is strong on Ir, and can change which is lowest."], "caution": "Some of these results are doubtful; see the notes after them.", "values": {"magnetic_order": "antiferromagnetic", "kind_of_order_is_decided_in_this_method": false, "net_moment_μB_per_formula_unit": 0.0, "site_moments_μB": {"Fe": [3.41, -3.41], "Ir": [1.02, -1.02], "O": [0.35, -0.35, 0.14, -0.14]}, "with_spin_orbit": {"sizes_of_spin_moments_μB": {"Fe": 3.41, "Ir": 0.94, "O": {"from": 0.12, "to": 0.34}}}, "without_it_on_the_same_k_points": {"sizes_of_spin_moments_μB": {"Fe": 3.41, "Ir": 1.02, "O": {"from": 0.13, "to": 0.35}}}, "list_of_orders": [{"order": "Fe opposed to Ir (spins opposed in all of the Fe–Ir pairs at 2.99 Å and none of the Fe–Fe pairs at 5.35 Å) (0.7 μB on Ir)", "energy_meV_per_magnetic_atom": -34}, {"order": "the ground state's order (spins opposed in 1/3 of the Fe–Ir pairs at 2.99 Å and all of the Fe–Fe pairs at 5.35 Å)", "energy_meV_per_magnetic_atom": -30}, {"order": "spins opposed in all of the Fe–Ir pairs at 2.99 Å and all of the Fe–Fe pairs at 5.35 Å (0.7 μB on Ir)", "energy_meV_per_magnetic_atom": -28}, {"order": "parallel spins", "energy_meV_per_magnetic_atom": 0}]}, "structure": {"cell": {"a": 5.121, "c": 5.391}, "sites": [["Sr", "1a", 0, 0, 0], ["Fe", "1d", "1/3", "2/3", 0.5], ["Ir", "1f", "2/3", "1/3", 0.5], ["O", "6l", 0.3757, 0.0045, 0.6978]], "relaxed_in": "r²SCAN+U (U = 2.5 eV on Fe)", "starting_structure": "a calculated one from the Alexandria database"}, "ground_state": {"method": "r²SCAN+U", "program": "dft", "energy_above_hull_meV_per_atom": 46}, "notes_on_the_results": {"notes": ["By their coarse meshes of k-points, the list's energies can be several meV off.", "The magnetic order is undecided, since the states that were compared may fill their orbitals differently. The values are for the one that ends lowest. Spins are opposed in 1/3 of the Fe–Ir pairs at 2.96 Å. The spins form (101) layers 1.1 to 2.3 Å apart, two up and two down.", "This is the lowest state found from 13 collinear starts. The list's distances and energies, per Fe or Ir atom, are from rougher runs with fewer k-points, on the structure to which parallel spins first relaxed. With the two compared states relaxed and with the full k-points, this state lies 82 meV per Fe or Ir atom below parallel spins. The order that is lowest in the list ends 25 meV per Fe or Ir atom above this one. The list leaves out further states, from −27 up.", "The starting structure's symmetry leaves electrons in a partly filled degenerate level, which this order's lower symmetry splits. Parallel spins weren't found with it split alike, so the difference between the two isn't a coupling of spins alone.", "In its magnetic order, a distortion strains the crystal by up to 2.0% and shifts atoms by up to 0.09 Å, which is averaged out in the structure that is given. Before that averaging, Fe has 6 O (2 at 1.87, 2 at 1.91 and 2 at 2.07 Å); Ir has 6 O (2 at 1.89, 2 at 1.92 and 2 at 1.95 Å).", "The electrons with a U may settle in several states, and this is the lowest that a search found in this cell.", "The crystal has moments on Ir, which has no U, and in our tests on such compounds the gap in r²SCAN+U was typically a third of HSE06's."]}}